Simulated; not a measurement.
{"formula": "Ca2La4Sb3O2", "space_group": "I4/mmm", "property": "Mössbauer parameters", "of": {"nucleus": "121Sb"}, "method": {"name": "r²SCAN+rVV10", "program": "dft", "known_error": "In our tests its isomer shifts missed 16 measured ones by 0.5 mm/s on average, and its quadrupole couplings missed 83 measured ones of various elements, three of them Sb's, by 10% in the median."}, "notes": ["The parameters are for atoms at rest. Velocities are for the γ ray of 37.13 keV. The coupling is eQVzz, for the ground level's tabulated quadrupole moment Q of −543 mb (Stone, IAEA, INDC(NDS)-0833, 2021). A site's number counts its element's sites in the structure's order.", "The isomer shift is against InSb, from the density at the nucleus by a straight line that is fitted to the measured shifts of 16 sites. In our tests that line put InSb itself at +0.47 mm/s, and not at zero. How well it ranks similar crystals hasn't been tested.", "Spin–orbit coupling is left out, which can move the gradients at and beside Sb. In our tests it moved some heavy elements' by next to nothing, and Bi's in Bi₂Se₃ by over half."], "structure": {"cell": {"a": 4.866, "c": 25.63}, "sites": [["Ca", "4e", 0, 0, 0.3027], ["La", "8g", 0, 0.5, 0.0847], ["Sb", "2a", 0, 0, 0], ["Sb", "4e", 0, 0, 0.1789], ["O", "4e", 0, 0, 0.3938]], "relaxed_in": "r²SCAN+rVV10", "starting_structure": "a calculated one from the Alexandria database"}, "values": {"sites": {"Sb1": {"isomer_shift_mm_per_s": 1.46, "quadrupole_coupling_mm_per_s": -1.06, "Vzz_1e21_V_per_m2": 2.43, "asymmetry": 0, "Vzz_axis": "along c"}, "Sb2": {"isomer_shift_mm_per_s": 1.54, "quadrupole_coupling_mm_per_s": 2.29, "Vzz_1e21_V_per_m2": -5.23, "asymmetry": 0, "Vzz_axis": "along c (towards a neighbouring Ca)"}}, "mean_isomer_shift_mm_per_s": 1.51}, "ground_state": {"method": "r²SCAN+rVV10", "program": "dft", "energy_above_hull_meV_per_atom": 81, "magnetic_order": "none"}, "notes_on_the_results": {"notes": ["By Löwdin's projections, Sb1's valence shell holds 1.47 s and 3.80 p electrons, of which the p orbital along the axis of Vzz holds 1.19 electrons, and the two across it 1.30 each on average; Sb2's valence shell holds 1.57 s and 4.12 p electrons, of which the p orbital along the axis of Vzz holds 1.37 electrons, and the two across it 1.37 each on average. These counts move charge from anions to cations, so they compare only between sites with like neighbours, and to about 0.03 electron. In our tests an imbalance of under 0.2 electron followed the gradient poorly. In a few test crystals an s electron was worth about −19 mm/s of shift, and a p electron +1."]}, "run_times": {"this_property": ["r²SCAN+rVV10 single point with electric field gradients (11 atoms, 675 k-points): 11 s on 16 vCPUs (AMD EPYC).", "r²SCAN+rVV10 single point with electric field gradients (11 atoms, 288 k-points): 46 s on 4 vCPUs (Intel Xeon).", "r²SCAN+rVV10 single point (11 atoms, 288 k-points): 65 s on 4 vCPUs (Intel Xeon).", "Together these used 10 vCPU-minutes."]}}